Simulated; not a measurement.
{"formula": "Mg2ZrRh4Sn", "space_group": "P4/mmm", "property": "Bader charges", "method": {"name": "r²SCAN, with Bader's analysis of the density", "program": "our DFT code", "known_error": "In our tests on over 100 crystals, our DFT code's and VASP's mean charges of an element differed by 0.01 e in the median, and by about 0.3 e at most, in perchlorates, where our DFT code's match a calculation with all the electrons."}, "notes": ["A Bader charge is not an oxidation state: in a salt it's usually smaller, and in an alloy it also counts how the atoms share the space.", "Our own script averages the atoms' charges, and gives any maximum of the density on a bond between two like atoms of a non-metal or metalloid to those atoms.", "Electrons between the atoms, as in an electride, count as an atom's unless the density has a maximum there.", "The values leave out spin–orbit coupling."], "values": {"mean_charges_e": {"Mg": 1.6, "Zr": 1.66, "Rh": -1.33, "Sn": 0.47}, "mean_basin_volumes_Å3": {"Mg": 5.2, "Zr": 12.8, "Rh": 21.6, "Sn": 16.9}}, "structure": {"cell": {"a": 4.425, "c": 6.455}, "sites": [["Mg", "1a", 0, 0, 0], ["Mg", "1d", 0.5, 0.5, 0.5], ["Zr", "1b", 0, 0, 0.5], ["Rh", "4i", 0, 0.5, 0.2474], ["Sn", "1c", 0.5, 0.5, 0]], "relaxed_in": "r²SCAN", "starting_structure": "a calculated one from the Open Quantum Materials Database"}, "ground_state": {"method": "r²SCAN", "program": "our DFT code", "energy_above_hull_meV_per_atom": 0, "magnetic_order": "none"}, "run_times": {"this_property": ["Our DFT code, r²SCAN single point with Bader charges (8 atoms, 720 k-points): 20 s on 4 vCPUs (AMD EPYC)."]}}